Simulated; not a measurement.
{"series": "Core levels of the products of the adsorption of the chlorosilanes on bare Cu(111)", "what_changes": "the number of Cl", "about": "These values are gathered from the members' own records, and the series may have further members that aren't given here. A pair of members is compared in the methods that have both. The methods disagree on it if two put it in opposite orders, each by more than any stated margin, and it's otherwise too close to tell if one is within that margin. Signs are counted likewise. A percentage is null where the mean size is within the margin. Agreement between methods doesn't show that they're right.", "quantities": [{"quantity": "Si 2p3/2 binding energy from the Fermi level, in eV", "methods_and_checks": ["Plane-wave PAW DFT in VASP 6.6.1, as the difference of total energies with and without a core hole, corrected on a surface for the hole's periodic images. Each functional takes the same structure, which r²SCAN+rVV10 in our DFT code relaxed, mostly from a learned potential's proposal. Each element's binding energies are tied to one measured line, so the functionals' agreement on their size shows little, and it's their changes between members that test them. The runs have a frozen core, and on our test molecules r²SCAN's 2p shifts of Al, Si, P and S were on average 6 to 7% larger than all-electron PySCF's, by up to 0.6 eV, and some metals' were off by as large a share or more. A small shift whose initial- and final-state parts nearly cancel can be off by a larger one. A member with unlike atoms of an element gives the sort that its note names. Unless the quantity names an element, that atom can be of another element from one member to the next, as the one that binds comes first. Outside metals each face has its own zero, its vacuum level, so a change of binding energy between faces includes that of their potentials, and spectra wouldn't show it as it stands. Members can differ in their site and coverage, and their own records have the known errors."], "members": [{"member": "SiH3Cl", "note": "2p3/2 of Si in ClH2Si, bonded to 2 H and Cl, and to 3 Cu of the surface; its sort is unchecked against measurements", "r²SCAN": 100.27, "RPBE": 100.28, "PBEsol": 100.29}, {"member": "SiHCl3", "note": "2p3/2 of Si in Cl2HSi, bonded to H and 2 Cl, and to 3 Cu of the surface; its sort is unchecked against measurements", "r²SCAN": 100.83, "RPBE": 100.8, "PBEsol": 100.83}, {"member": "SiCl4", "note": "2p3/2 of Si in Cl3Si, bonded to 3 Cl, and to Cu of the surface; its sort is unchecked against measurements", "r²SCAN": 101.47, "RPBE": 101.39, "PBEsol": 101.41}], "agreement": {"margin": 0.1, "all methods": {"on_each_member's_sign": {"agree": 3, "disagree": 0}, "on_each_pair's_order": {"agree": 3, "disagree": 0}}, "RPBE against r²SCAN": {"on_each_member's_sign": {"agree": 3, "disagree": 0}, "on_each_pair's_order": {"agree": 3, "disagree": 0}, "mean_difference": -0.0333, "mean_absolute_difference_as_percent_of_the_mean_size": 0.0, "mean_absolute_difference_in_changes_between_members_as_percent_of_their_mean_size": 7.5}, "PBEsol against r²SCAN": {"on_each_member's_sign": {"agree": 3, "disagree": 0}, "on_each_pair's_order": {"agree": 3, "disagree": 0}, "mean_difference": -0.0133, "mean_absolute_difference_as_percent_of_the_mean_size": 0.0, "mean_absolute_difference_in_changes_between_members_as_percent_of_their_mean_size": 6.7}}}, {"quantity": "shift of the named atom's line from the free molecule's, in eV", "methods_and_checks": ["Plane-wave PAW DFT in VASP 6.6.1, as the difference of total energies with and without a core hole, corrected on a surface for the hole's periodic images. Each functional takes the same structure, which r²SCAN+rVV10 in our DFT code relaxed, mostly from a learned potential's proposal. Each element's binding energies are tied to one measured line, so the functionals' agreement on their size shows little, and it's their changes between members that test them. The runs have a frozen core, and on our test molecules r²SCAN's 2p shifts of Al, Si, P and S were on average 6 to 7% larger than all-electron PySCF's, by up to 0.6 eV, and some metals' were off by as large a share or more. A small shift whose initial- and final-state parts nearly cancel can be off by a larger one. A member with unlike atoms of an element gives the sort that its note names. Unless the quantity names an element, that atom can be of another element from one member to the next, as the one that binds comes first. Outside metals each face has its own zero, its vacuum level, so a change of binding energy between faces includes that of their potentials, and spectra wouldn't show it as it stands. Members can differ in their site and coverage, and their own records have the known errors."], "members": [{"member": "SiH3Cl", "note": "2p3/2 of Si in ClH2Si, bonded to 2 H and Cl, and to 3 Cu of the surface; counted from free SiH3Cl's Si bonded to 3 H and Cl; its sort is unchecked against measurements", "r²SCAN": -2.93, "RPBE": -3.08, "PBEsol": -2.78}, {"member": "SiHCl3", "note": "2p3/2 of Si in Cl2HSi, bonded to H and 2 Cl, and to 3 Cu of the surface; counted from free SiHCl3's Si bonded to H and 3 Cl; its sort is unchecked against measurements", "r²SCAN": -3.86, "RPBE": -3.91, "PBEsol": -3.63}, {"member": "SiCl4", "note": "2p3/2 of Si in Cl3Si, bonded to 3 Cl, and to Cu of the surface; counted from free SiCl4's Si bonded to 4 Cl; its sort is unchecked against measurements", "r²SCAN": -3.88, "RPBE": -3.91, "PBEsol": -3.66}], "agreement": {"margin": 0.1, "all methods": {"on_each_member's_sign": {"agree": 3, "disagree": 0}, "on_each_pair's_order": {"agree": 2, "disagree": 0, "too_close_to_tell": 1}}, "RPBE against r²SCAN": {"on_each_member's_sign": {"agree": 3, "disagree": 0}, "on_each_pair's_order": {"agree": 2, "disagree": 0, "too_close_to_tell": 1}, "mean_difference": -0.0767, "mean_absolute_difference_as_percent_of_the_mean_size": 2.2, "mean_absolute_difference_in_changes_between_members_as_percent_of_their_mean_size": 12.6}, "PBEsol against r²SCAN": {"on_each_member's_sign": {"agree": 3, "disagree": 0}, "on_each_pair's_order": {"agree": 2, "disagree": 0, "too_close_to_tell": 1}, "mean_difference": 0.2, "mean_absolute_difference_as_percent_of_the_mean_size": 5.6, "mean_absolute_difference_in_changes_between_members_as_percent_of_their_mean_size": 8.4}}}, {"quantity": "Cl 2p3/2 binding energy from the Fermi level, in eV", "methods_and_checks": ["Plane-wave PAW DFT in VASP 6.6.1, as the difference of total energies with and without a core hole, corrected on a surface for the hole's periodic images. Each functional takes the same structure, which r²SCAN+rVV10 in our DFT code relaxed, mostly from a learned potential's proposal. Each element's binding energies are tied to one measured line, so the functionals' agreement on their size shows little, and it's their changes between members that test them. The runs have a frozen core, and on our test molecules r²SCAN's 2p shifts of Al, Si, P and S were on average 6 to 7% larger than all-electron PySCF's, by up to 0.6 eV, and some metals' were off by as large a share or more. A small shift whose initial- and final-state parts nearly cancel can be off by a larger one. A member with unlike atoms of an element gives the sort that its note names. Unless the quantity names an element, that atom can be of another element from one member to the next, as the one that binds comes first. Outside metals each face has its own zero, its vacuum level, so a change of binding energy between faces includes that of their potentials, and spectra wouldn't show it as it stands. Members can differ in their site and coverage, and their own records have the known errors."], "members": [{"member": "SiH3Cl", "note": "2p3/2 of Cl in ClH2Si, bonded to Si; its sort is unchecked against measurements", "r²SCAN": 198.89, "RPBE": 198.9, "PBEsol": 198.87}, {"member": "SiHCl3", "note": "2p3/2 of Cl, bonded to 3 Cu of the surface; its sort is unchecked against measurements", "r²SCAN": 198.22, "RPBE": 198.29, "PBEsol": 198.3}, {"member": "SiCl4", "note": "2p3/2 of Cl, bonded to 3 Cu of the surface; its sort is unchecked against measurements", "r²SCAN": 198.32, "RPBE": 198.38, "PBEsol": 198.39}], "agreement": {"margin": 0.1, "all methods": {"on_each_member's_sign": {"agree": 3, "disagree": 0}, "on_each_pair's_order": {"agree": 2, "disagree": 0, "too_close_to_tell": 1}}, "RPBE against r²SCAN": {"on_each_member's_sign": {"agree": 3, "disagree": 0}, "on_each_pair's_order": {"agree": 2, "disagree": 0, "too_close_to_tell": 1}, "mean_difference": 0.0467, "mean_absolute_difference_as_percent_of_the_mean_size": 0.0, "mean_absolute_difference_in_changes_between_members_as_percent_of_their_mean_size": 9.0}, "PBEsol against r²SCAN": {"on_each_member's_sign": {"agree": 3, "disagree": 0}, "on_each_pair's_order": {"agree": 2, "disagree": 0, "too_close_to_tell": 1}, "mean_difference": 0.0433, "mean_absolute_difference_as_percent_of_the_mean_size": 0.0, "mean_absolute_difference_in_changes_between_members_as_percent_of_their_mean_size": 14.9}}}, {"quantity": "shift from the substrate's own line, of a surface atom that the species has changed, in eV", "methods_and_checks": ["Plane-wave PAW DFT in VASP 6.6.1, as the difference of total energies with and without a core hole, corrected on a surface for the hole's periodic images. Each functional takes the same structure, which r²SCAN+rVV10 in our DFT code relaxed, mostly from a learned potential's proposal. Each element's binding energies are tied to one measured line, so the functionals' agreement on their size shows little, and it's their changes between members that test them. The runs have a frozen core, and on our test molecules r²SCAN's 2p shifts of Al, Si, P and S were on average 6 to 7% larger than all-electron PySCF's, by up to 0.6 eV, and some metals' were off by as large a share or more. A small shift whose initial- and final-state parts nearly cancel can be off by a larger one. A member with unlike atoms of an element gives the sort that its note names. Unless the quantity names an element, that atom can be of another element from one member to the next, as the one that binds comes first. Outside metals each face has its own zero, its vacuum level, so a change of binding energy between faces includes that of their potentials, and spectra wouldn't show it as it stands. Members can differ in their site and coverage, and their own records have the known errors."], "members": [{"member": "SiH3Cl", "note": "2p3/2 of surface Cu bonded to 9 Cu, and to Si of the species; the mean of 1 at -0.19 and 1 at 0.32 in r²SCAN; its sort is unchecked against measurements", "r²SCAN": 0.07, "RPBE": 0.06, "PBEsol": 0.06}, {"member": "SiHCl3", "note": "2p3/2 of surface Cu bonded to 9 Cu, and to Si of the species; the mean of 1 at -0.19 and 1 at 0.31 in r²SCAN; its sort is unchecked against measurements", "r²SCAN": 0.06, "RPBE": 0.05, "PBEsol": 0.05}, {"member": "SiCl4", "note": "2p3/2 of surface Cu bonded to 9 Cu, and to Si of the species; its sort is unchecked against measurements", "r²SCAN": 0.47, "RPBE": 0.46, "PBEsol": 0.46}], "agreement": {"margin": 0.1, "all methods": {"on_each_member's_sign": {"agree": 1, "disagree": 0, "too_close_to_tell": 2}, "on_each_pair's_order": {"agree": 2, "disagree": 0, "too_close_to_tell": 1}}, "RPBE against r²SCAN": {"on_each_member's_sign": {"agree": 1, "disagree": 0, "too_close_to_tell": 2}, "on_each_pair's_order": {"agree": 2, "disagree": 0, "too_close_to_tell": 1}, "mean_difference": -0.01, "mean_absolute_difference_as_percent_of_the_mean_size": 5.0, "mean_absolute_difference_in_changes_between_members_as_percent_of_their_mean_size": 0.0}, "PBEsol against r²SCAN": {"on_each_member's_sign": {"agree": 1, "disagree": 0, "too_close_to_tell": 2}, "on_each_pair's_order": {"agree": 2, "disagree": 0, "too_close_to_tell": 1}, "mean_difference": -0.01, "mean_absolute_difference_as_percent_of_the_mean_size": 5.0, "mean_absolute_difference_in_changes_between_members_as_percent_of_their_mean_size": 0.0}}}]}